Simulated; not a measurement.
{"formula": "PrAs", "space_group": "Fm-3m", "property": "relaxed structure and ground state", "method": {"name": "PBEsol", "program": "our DFT code", "in_general": "The crystal is relaxed with density functional theory in our DFT code, a plane-wave PAW code, using PBEsol, a GGA functional, with spin. DFT starts from a learned potential's guess (PET-MAD or PET-OMat) where that lies near the starting structure, and from the starting structure too where the guess goes far. A few collinear magnetic orders are tried wherever a moment survives, and the relaxation keeps the starting symmetry unless such an order lowers it. All this is at 0 K, for perfectly ordered crystals, without zero-point energy, spin–orbit coupling, a Hubbard U or long-range dispersion forces.", "caveats": ["Holding 4f in the core can leave false steps in formation energy against La and Lu, which keep it in the valence. We haven't measured them in PBEsol. A frozen 4f shell overstates the lanthanides' contraction. In our r²SCAN tests against measured cells, insulators' volumes were typically 2% too large with Pr or Nd and 1 to 2% too small with Dy to Tm, against 0.5% too large with Y, La or Lu.", "Our PAW files hold the 4f electrons of Pr in the core, as those of a trivalent ion, so its 4f moments and levels are left out unless a method treats that shell by name."]}, "notes": ["Pr is calculated as trivalent, with its 4f electrons held in the core, so their moment and levels are left out. Its PAW file is pslibrary's, regenerated by Quantum ESPRESSO 7.5's atomic code with an added f projector that was set by agreement with VASP.", "Holding 4f in the core can leave false steps in formation energy against La and Lu, which keep it in the valence. We haven't measured them in PBEsol. A frozen 4f shell overstates the lanthanides' contraction. In our r²SCAN tests against measured cells, insulators' volumes were typically 2% too large with Pr or Nd and 1 to 2% too small with Dy to Tm, against 0.5% too large with Y, La or Lu."], "values": {"volume_Å3_per_atom": 27.07, "density_g_per_cm3": 6.62, "formation_energy_eV_per_atom": -1.496, "band_gap_eV": 0.0, "magnetic_order_without_4f_moments": "none"}, "structure": {"cell": {"a": 6.005}, "sites": [["Pr", "4a", 0, 0, 0], ["As", "4b", 0.5, 0.5, 0.5]], "relaxed_in": "PBEsol", "starting_structure": "a measured one from the Crystallography Open Database", "before_relaxation": {"space_group": "Fm-3m", "cell": {"a": 5.997}, "sites": [["Pr", "4a", 0, 0, 0], ["As", "4b", 0.5, 0.5, 0.5]]}}, "measured": ["Measured at an unlisted temperature: a = 5.997 Å (Wyckoff, Crystal Structures, volume 1, 1963; COD 9008698). The relaxed volume is 0.4% larger."], "notes_on_the_results": {"notes": ["Relaxed PrAs: space group Fm-3m, 2 atoms in the primitive cell, 27.07 Å³ per atom, 6.62 g/cm³", "Neighbours: Pr has 6 As at 3.00 Å [PrAs₆ octahedron]. As has 6 Pr at 3.00 Å.", "Formation energy: −1.496 eV per atom, from double hcp Pr (space group P6_3/mmc) and grey As (space group R-3m).", "Magnetism: no moments. No lower state came from starting with parallel spins. Pr's 4f moment is left out, since its 4f electrons are held in the core.", "Band gap (PBEsol): none, so it is a metal. Its electrons could fill whole bands, but these overlap the next by at least 0.82 eV. The density of states at the Fermi level, averaged over about 0.1 eV, is 0.12 per eV per atom."]}, "run_times": {"this_calculation": ["Our DFT code, PBEsol single point, 4 runs (2 atoms): from 2 s (6×6×6 k-mesh, spin-polarised) to 4 s (1,024 k-points, spin-polarised, light settings) on 4 vCPUs (AMD EPYC), summing to 10 s.", "Our DFT code, PBEsol relaxation, 2 runs (2 atoms): 5 s (12×12×12 k-mesh, 5 steps) and 6 s (16×16×16 k-mesh, 4 steps) on 4 vCPUs (AMD EPYC).", "Our DFT code, PBEsol single point with band energies (2 atoms, 9×9×9 k-mesh, bands at 145 k-points): 1 s on 4 vCPUs (AMD EPYC).", "Together these used 88 vCPU-seconds."]}}